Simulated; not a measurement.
{"formula": "Mg3Te2Se", "space_group": "Cc", "property": "point defect", "of": {"defect": "interstitial Te"}, "method": {"name": "r²SCAN+rVV10 supercell at one k-point, searched from several starting structures in PBEsol, corrected for its size, and set against HSE06's band edges", "program": "VASP 6.6.1, with our DFT code for the band edges and the permittivity, and pydefect 0.10.1 for the correction"}, "notes": ["Charges from +4 to −2 were calculated, in a supercell of 48 atoms whose images lie 11.7 Å apart. There, at one mean-value k-point, away from Γ, VASP relaxed 32 defect structures with PBEsol, and then, with r²SCAN+rVV10, the best at each charge that the defect held. A relaxation stops, often at its first step in the second functional, once it is predicted to gain under 4 meV more in the first or 8 meV in the second, and that gain is counted. One that runs out of steps may have up to 50 meV left. The size correction (after Kumagai and Oba) uses a static permittivity of 7.1.", "The band edges are HSE06's, by our DFT code, 3.2 eV apart. Aligned by the mean electrostatic potential, HSE06's valence-band top lies 0.29 eV below r²SCAN+rVV10's, and its conduction-band bottom 0.01 eV below r²SCAN+rVV10's, whose gap is 2.93 eV with the supercell's settings. These values leave out spin–orbit coupling, which narrows the ground state's gap by 0.19 eV. Unless it is said below, a deep level stays put while those edges move, so its depth changes by that edge's shift.", "The remaining notes are on the crystal's structure and ground state.", "The gap in r²SCAN+rVV10 is typically 20 to 30% too narrow, by our tests.", "With spin–orbit coupling a gap in r²SCAN+rVV10 is usually too narrow, so it needn't be nearer the real one than the gap without."], "caution": "Some of these results are doubtful; see the notes after them.", "structure": {"cell": {"a": 7.672, "b": 13.301, "c": 7.658, "beta": 109.33}, "sites": [["Mg", "4a", 0, 0.0735, 0], ["Mg", "4a", 0.0055, 0.239, 0.5225], ["Mg", "4a", 0.0302, 0.416, 0.023], ["Te", "4a", 0.3851, 0.0843, 0.1393], ["Te", "4a", 0.3874, 0.254, 0.6392], ["Se", "4a", 0.3868, 0.4202, 0.1406]], "relaxed_in": "r²SCAN+rVV10", "starting_structure": "a calculated one from the Alexandria database"}, "values": {"stable_charges": null, "transition_levels": null, "formation_energy_with_fermi_level_at_valence_band_top_eV": null, "formation_energy_with_fermi_level_in_mid_gap_eV": null}, "ground_state": {"method": "r²SCAN+rVV10", "program": "our DFT code", "energy_above_hull_meV_per_atom": 18, "magnetic_order": "none"}, "notes_on_the_results": {"notes": ["The defect's levels aren't settled, since at a charge of +4 the whole cell rearranged. Started from the same rearrangement, the perfect supercell gains nothing that matters in PBEsol, so the rearrangement is the defect's own, and reaches too far for this cell.", "The study goes on without counting those runs of the defect, so none of the numbers below is settled. As the Fermi level rises through the gap, the defect's charge goes from +2 to 0, then −1, then −2. (+2/0) lies 0.81 eV above the valence-band top and 2.39 eV below the conduction-band bottom. It takes more than one electron at once (negative U), and there the charge +1 lies 0.16 eV higher. (0/−1) lies 2.98 eV above the valence-band top and 0.23 eV below the conduction-band bottom. (−1/−2) lies 3.00 eV above the valence-band top and 0.20 eV below the conduction-band bottom.", "At a charge of −2, it has 4 Mg at 2.63 to 2.66 Å. At a charge of −1, with one unpaired electron and 74% of the atoms' spin on two Te, it has 3 Mg at 2.66 to 3.09 Å and 1 Te at 3.11 Å, and one Te atom has moved 1.7 Å away from it. At a charge of 0, it has 2 Mg at 2.66 to 3.08 Å and 2 Te at 2.74 to 3.22 Å, and one Te atom has moved 1.3 Å away from it. At a charge of +2, it has 2 Te at 2.81 Å, 2 Mg at 3.11 to 3.41 Å and 1 Se at 3.13 Å, and one Mg atom has moved 2.3 Å away from it.", "Formation energy, not settled: 2.02 eV with the Fermi level in mid-gap (0.40 eV at the valence-band top and 1.59 eV at the conduction-band bottom), under the conditions of growth that favour the defect most, with a chemical potential, counted from the element at 0 K, of −0.09 eV for Te, in equilibrium with solid MgTe from the Materials Project and solid MgTe₂ from the Materials Project. Under the conditions that favour it least, it costs 1.97 eV more. These energies put the crystal 18 meV per atom above its competing phases of other formulas, which is within the functional's error, so it is taken as level with them, which narrows the chemical potentials' range or fixes them.", "At a charge of +2 the defect can capture an electron from the conduction-band bottom, which frees 2.23 eV. Its luminescence isn't settled, since its levels aren't, so these numbers are only for information. The atoms then move, by 8.4 amu^½ Å in mass-weighted distance, and give 0.77 eV to phonons, so the emission peaks at 1.46 eV. Of that relaxation, 0.11 eV is the correction for the cell's size, mostly for the ions' polarisation beyond it. The motion and its forces are only those within the cell. By the forces that set off that motion, the phonons' mean energy is 19 meV, and so the Huang–Rhys factor is 40. That makes the band 0.29 eV wide at half its height in the cold, and 0.48 eV at 300 K. The two states' parabolas cross 0.70 eV up, which is the classical barrier to capture without light. Any error in HSE06's gap passes into these energies. This capture is at the level (+2/+1), 0.97 eV above the valence-band top and 2.23 eV below the conduction-band bottom. That isn't among the levels above, since the state at a charge of +1 misses being stable by 0.16 eV where it comes nearest. In that state, with one unpaired electron and 86% of the atoms' spin on two Te, it has 2 Te at 2.77 to 3.28 Å, 2 Mg at 2.86 to 3.28 Å and 1 Se at 3.08 Å, and one Mg atom has moved 2.1 Å away from it.", "At a charge of +4 at least one starting structure didn't settle, or rearranged the whole cell, and is left out. That near the conduction-band bottom, and at so high a charge, (−1/−2) may not lie in the gap at all, given the error of the correction for the cell's size.", "These further numbers aren't settled. Another state at a charge of +4 isn't counted, since the whole cell rearranged. If it is counted, then by r²SCAN+rVV10's own states, at +4, +3, +2, +1, 0, −1 and −2, the uncounted state at a charge of +4 misses being stable by 1.41 eV.", "Each charge's spin was chosen at a k-point that splits degenerate levels, and in PBEsol unless another came close there, so a higher one may be the true one. Only its likeliest places were calculated, so a lower one may have been missed. At a charge of +2 it has pushed one Mg so far that it may have taken that atom's site, and left that atom as the interstitial. The two may then cost less apart. Only the nearest neighbours are listed, so longer bonds may be left out."], "on_the_method": {"known_error": "This sort of defect wasn't checked systematically, but donors' levels deeper than 0.1 eV were 0.4 eV from measured ones on average, and anion vacancies' 0.6 eV; formation energies were 0.5 eV off for Schottky and Frenkel pairs, nearly all in halides, and a like calculation of neutral oxygen vacancies was 0.8 eV off."}}, "run_times": {"this_property": ["Our DFT code, r²SCAN single point, 2 runs (12 atoms): 9 s (3×3×3 k-mesh) and 24 s (5×5×5 k-mesh) on 4 vCPUs (AMD EPYC).", "Our DFT code, r²SCAN single point with band energies (12 atoms, 3×3×3 k-mesh, bands at 72 k-points): 13 s on 16 vCPUs (AMD EPYC).", "Our DFT code, r²SCAN single point with band energies (12 atoms, 3×3×3 k-mesh, bands at 13 k-points): 17 s on 4 vCPUs (AMD EPYC).", "Our DFT code, HSE06 single point with band energies (12 atoms, 20 k-points, bands at 2 k-points): 1.7 min on 16 vCPUs (AMD EPYC).", "Our DFT code, r²SCAN single point with band energies (12 atoms, 4×4×4 k-mesh, bands at 4 k-points): 24 s on 4 vCPUs (AMD EPYC).", "Our DFT code, r²SCAN DFPT Γ-point phonons, permittivity and Born charges with their ground state (12 atoms, 3×3×3 k-mesh, further k-points of its own for the field's response): 80 s on 16 vCPUs (AMD EPYC).", "pydefect, finite-size charge corrections, 42 runs: 2 to 5 s each on 4 vCPUs (AMD EPYC), summing to 2.0 min.", "Its runs, timed or not, include those on the perfect crystal, and any on an element, but not those behind its hull of competing phases."]}}